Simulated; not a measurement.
{"formula": "Cr2TcAsO6", "space_group": "P1", "property": "relaxed structure and formation energy", "method": {"name": "r²SCAN+U (U = 1 eV on Cr)", "program": "dft", "known_error": "On oxides and halides with a U in our tests, it missed measured formation enthalpies by 0.03 eV per atom and volumes by 1% on average. Its competing phases and elements may have used any of our builds. Put on one zero, their energies agreed within 0.13 meV per atom in nine of ten, but about one magnetic run in fifty ended in another state."}, "notes": ["A learned potential took the relaxation's first steps, and DFT finished it. No distortion of lower symmetry was looked for, except any that an order of spins or orbitals brings, so the crystal may be unstable against one.", "The hull is built from a list of measured and predicted phases of these elements, in the same method. Most of those were relaxed by a learned potential and then loosely by DFT, which in a few left the potential's cell as it was.", "The energies of the metals with a U, and of O₂, F₂ and Cl₂, each have a shift that is fitted to measured formation enthalpies.", "The density takes Tc's mass number as 98.", "A label such as Cr1 counts that element's sites, in the structure's order.", "Our list of phases has no other structure of this formula, so none was compared.", "Technetium has no stable isotope, so this crystal is radioactive.", "r²SCAN+U can choose the wrong magnetic order, or give one to a crystal that really has none."], "caution": "Some of these results are doubtful; see the notes after them.", "values": {"formation_energy_eV_per_atom": -1.678, "energy_above_hull_meV_per_atom": 270, "band_gap_eV": 0.7, "gap_is_direct": false, "least_direct_gap_eV": 0.81, "density_g_per_cm3": 5.42, "volume_Å3_per_atom": 11.42, "magnetic_order": "ferrimagnetic", "kind_of_order_is_decided_in_this_method": true, "net_moment_μB_per_formula_unit": 4.0, "dimensions_of_bonding": 3, "is_polar": true, "nearest_neighbours_Å": {"As–O": 1.8, "Tc–O": 1.9, "Cr–O": 1.95}, "neighbours": {"Cr1": "6 O at 1.95 to 2.12 Å [CrO₆ octahedron, angles 86 to 93°]", "Cr2": "6 O (5 at 1.98 to 2.31 and 1 at 2.74 Å) [CrO₆ octahedron, uneven bonds, angles 70 to 101°]", "Tc": "6 O at 1.90 to 2.14 Å [TcO₆ octahedron, uneven bonds, angles 81 to 99°]", "As": "3 O (1 at 1.80, 1 at 1.87 and 1 at 1.89 Å) [AsO₃ trigonal pyramid]", "O1": "1 Tc at 1.90 Å and 2 Cr at 1.95 and 2.18 Å", "O2 and O4": "1 As at 1.87 to 1.89 Å, 2 Cr at 2.10 to 2.31 Å and 1 Tc at 2.12 to 2.14 Å", "O3 and O5": "1 Tc at 1.94 to 1.96 Å and 2 Cr at 1.97 to 2.00 Å", "O6": "1 As at 1.80 Å, 2 Cr at 2.00 and 2.74 Å and 1 Tc at 2.09 Å"}, "shortest_distances_of_other_pairs_Å": {"Cr–Tc": 2.9, "Cr–As": 2.94, "Cr–Cr": 3.57}, "lowest_mixture_of_other_formulas": [{"formula": "CrAsO3", "space_group": "R-3", "share_of_atoms": 0.375, "formation_energy_eV_per_atom": -1.874, "structure_is_from": "our own calculations"}, {"formula": "Cr2O3", "space_group": "R-3c", "share_of_atoms": 0.312, "formation_energy_eV_per_atom": -2.375, "structure_is_from": "the Materials Project"}, {"formula": "TcO2", "space_group": "P2_1/c", "share_of_atoms": 0.281, "formation_energy_eV_per_atom": -1.766, "structure_is_from": "the Materials Project"}, {"formula": "TcAs4", "space_group": "P-1", "share_of_atoms": 0.031, "formation_energy_eV_per_atom": -0.191, "structure_is_by_analogy": true}], "energy_above_that_mixture_meV_per_atom": 270}, "structure": {"cell": {"a": 4.994, "b": 5.068, "c": 5.796, "alpha": 65.9, "beta": 88.61, "gamma": 60.92}, "sites": [["Cr", "1a", 0, 0, 0], ["Cr", "1a", 0.466, 0.0612, 0.4247], ["Tc", "1a", 0.6729, 0.6501, 0.026], ["As", "1a", 0.2175, 0.5631, 0.6261], ["O", "1a", 0.045, 0.5602, 0.2054], ["O", "1a", 0.2755, 0.815, 0.7603], ["O", "1a", 0.3882, 0.8662, 0.2134], ["O", "1a", 0.595, 0.1356, 0.7615], ["O", "1a", 0.7364, 0.1953, 0.2115], ["O", "1a", 0.9488, 0.4555, 0.7939]], "relaxed_in": "r²SCAN+U (U = 1 eV on Cr)", "before_relaxation": {"source": "a calculated one from the Alexandria database", "space_group": "P1", "cell": {"a": 5.103, "b": 5.176, "c": 5.806, "alpha": 65.05, "beta": 89.05, "gamma": 60.98}, "sites": [["Cr", "1a", 0, 0, 0], ["Cr", "1a", 0.4738, 0.0487, 0.4378], ["Tc", "1a", 0.6772, 0.6428, 0.0363], ["As", "1a", 0.2141, 0.5683, 0.6243], ["O", "1a", 0.0482, 0.5551, 0.2197], ["O", "1a", 0.2773, 0.8164, 0.7651], ["O", "1a", 0.3934, 0.8514, 0.2243], ["O", "1a", 0.5951, 0.1311, 0.7644], ["O", "1a", 0.7471, 0.186, 0.2211], ["O", "1a", 0.9399, 0.4638, 0.7929]]}}, "notes_on_the_results": {"notes": ["Through its 6 O, Cr1 shares edges with 3 Tc, and corners with 6 Cr (Cr–O–Cr 130 to 139°) and 3 As. Through its 6 O, Cr2 shares a face with 1 Tc, and corners with 6 Cr (Cr–O–Cr 130 to 139°), 3 Tc and 3 As. Through its 6 O, Tc shares a face with 1 Cr, edges with 3 Cr, and corners with 3 Cr and 3 As. Through its 3 O, As shares corners with 6 Cr and 3 Tc.", "The formation energy is relative to Cr's fitted energy, hcp Tc, black As (not its usual form) and O₂'s fitted energy.", "Occupations of the d shells' natural orbitals, out of 1 for each spin, with U = 1 eV on Cr: Cr1, majority 0.97 × 3, 0.33, 0.31 and minority 0.24, 0.22, 0.10, 0.09 × 2; Cr2, majority 0.98, 0.97, 0.96, 0.91, 0.23 and minority 0.16, 0.10, 0.07, 0.04 × 2.", "The electrons with a U may settle in several states, and this is the lowest that a search found in this cell.", "The band gap is indirect, from the zone-boundary point k = (0.5, 0, 0) to the zone-boundary point k = (0, 0, 0.5). Both edges of the gap belong to the majority spin. The least direct gap within one spin lies at a point near k = (−0.22, 0.1, 0.36). Here k is in the reciprocal axes of the conventional cell.", "The crystal has moments on Tc, which has no U, and in our tests on such compounds the gap in r²SCAN+U was typically a third of HSE06's."]}, "run_times": {"relaxation_and_ground_state": ["The learned potential PET-OMat, first guess at the structure, which DFT may not use (10 atoms): 12 s on 4 vCPUs (AMD EPYC).", "r²SCAN+U single point, 4 runs (10 atoms, spin-polarised): from 19 s to 54 s (both of those: 100 k-points) on 4 vCPUs, summing to 2.0 min.", "r²SCAN+U single point, 38 runs (spin-polarised): from 8 s (10 atoms, 180 k-points, light settings) to 35 s (10 atoms, 384 k-points) on 16 vCPUs, summing to 12 min.", "r²SCAN+U search for the lowest filling of the orbitals, 2 runs (10 atoms, 3×3×3 k-mesh, spin-polarised, light settings): 26 to 93 s each on 4 vCPUs (Intel Xeon).", "r²SCAN+U relaxation, 5 runs (spin-polarised): from 23 s (10 atoms, 180 k-points, 2 steps) to 50 s (10 atoms, 180 k-points, 8 steps) on 16 vCPUs (Intel Xeon), summing to 2.8 min.", "r²SCAN+U single point with band energies, 3 runs (10 atoms, 384 k-points, spin-polarised): from 32 s (bands at 15 k-points) to 87 s (bands at 601 k-points) on 16 vCPUs (Intel Xeon), summing to 2.6 min.", "Together these used 4.9 vCPU-hours."]}}